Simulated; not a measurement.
{"formula": "CaZnGe", "space_group": "Pnma", "property": "Bader charges", "method": {"name": "r²SCAN, with Bader's analysis of the density", "program": "our DFT code", "known_error": "In our tests on over 100 crystals, our DFT code's and VASP's mean charges of an element differed by 0.01 e in the median, and by about 0.3 e at most, in perchlorates, where our DFT code's match a calculation with all the electrons."}, "notes": ["A Bader charge is not an oxidation state: in a salt it's usually smaller, and in an alloy it also counts how the atoms share the space.", "Our own script averages the atoms' charges, and gives any maximum of the density on a bond between two like atoms of a non-metal or metalloid to those atoms.", "Electrons between the atoms, as in an electride, count as an atom's unless the density has a maximum there."], "caution": "The crystal's structure or ground state is in some doubt; see the notes after the results.", "structure": {"cell": {"a": 7.351, "b": 4.36, "c": 7.607}, "sites": [["Ca", "4c", 0.0038, 0.25, 0.2035], ["Zn", "4c", 0.1725, 0.25, 0.5789], ["Ge", "4c", 0.2864, 0.25, 0.9048]], "relaxed_in": "r²SCAN", "starting_structure": "a calculated one from the Open Quantum Materials Database"}, "values": {"mean_charges_e": {"Ca": 1.36, "Zn": -0.05, "Ge": -1.31}, "mean_basin_volumes_Å3": {"Ca": 14.0, "Zn": 18.1, "Ge": 28.9}}, "ground_state": {"method": "r²SCAN", "program": "our DFT code", "energy_above_hull_meV_per_atom": 29, "magnetic_order": "none"}, "notes_on_the_results": {"notes": ["The remaining notes are on the crystal's structure and ground state.", "The crystal lies 29 meV per atom above another structure of this formula, one from the Materials Project in space group P6_3/mmc."]}, "run_times": {"this_property": ["Our DFT code, r²SCAN single point with Bader charges (12 atoms, 360 k-points): 89 s on 4 vCPUs (Intel Xeon)."]}}